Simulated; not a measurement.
{"material": "amorphous Zr₀.₈Si₀.₂O₂ on GaN", "family": "amorphous insulators on GaN and silicon carbide", "design": {"channel": "GaN", "host": "Zr", "guest": "Si", "share": 0.2, "nitrogen": 0}, "what": "one periodic stack of amorphous Zr₀.₈Si₀.₂O₂ and GaN(0001), with two interfaces", "formula": "Ga120Zr28H18N120O79Si7", "method": "Quenched from the melt with the learned potential PET-MAD, and partly relaxed in r²SCAN with the channel's inner planes held. The barriers use this stack's line-up, HSE06 edges for the channel, and dielectric-dependent PBE0 edges for the vibrating glass. The channel is two mirrored halves, whose backs are capped with hydrogen and face each other across a gap.", "check_against_measurements": {"summary": "Barriers for holes were compared with 18 photoemission values from three groups, mostly of simple oxides on GaN. A change of insulator within one group's values was 0.63 eV off, against 1.03 eV for predicting no change, but among the metal oxides alone it was hardly better than predicting no change. Barriers for electrons failed the same check (1.6 eV off, no better than no change), and oxynitrides, the interface's own dipole and the other properties are unchecked.", "properties": {"barrier for holes": {"bar": "missed, with an error in a change of 0.63 eV, where 0.5 was allowed and predicting no change gives 1.03", "least_change_taken_as_resolved": "0.65 eV"}}, "failed": {"barrier for electrons": "an error in a change of 1.63 eV, against a bar of 0.50 and 1.60 for predicting no change"}}, "known_limit": "Against 12 measured cases on GaN and SiC, ten of this method's conduction edges were within about 0.8 eV, as often high as low. MgO's was about 3 eV too low, and that of an oxide of Al and Ti 1.5 eV too high. So a change in the barrier for electrons between insulators was no better than predicting none.", "caveats": ["By our own rule, a cell is partly crystallised if its cations' strongest Bragg peak is over half a perfect crystal's. Glassy ones have 0.15 to 0.4 of it, and some lie between.", "The hybrid's gaps of these glasses can miss those of real films by about 2 eV either way. Silica's is 9.9 eV against a measured 8.9 (Afanas'ev and Stesmans, 2000), and MgO's barriers on GaN are 2.3 eV for holes and 0.1 for electrons, against a measured 1.2 and 2.8 (Supardan and colleagues, 2019)."], "against_photoemission": "This very pair wasn't compared. In the check's ZrO₂ on GaN, the insulator's conduction edge over the channel's valence edge is 0.32 eV below one group's measured value, and the barrier for holes is 0.75 eV above one group's measured value. This design may miss by another amount.", "quench_ps": 13.8, "partly_crystallised": false, "strongest_bragg_peak_of_the_cations": 0.266, "barriers_ev": {"electrons": 2.037, "holes": 0.909}, "r2scan_gap_at_one_k_point_ev": 2.198, "largest_force_left_ev_angstrom": 0.189, "structure_from_learned_potential": {"lattice_angstrom": [[9.567, 5.524, 0.0], [-9.567, 5.524, 0.0], [0.0, 0.0, 45.736]], "sites_fractional": [["Ga", 0.9999, 0.5029, 0.6114], ["Ga", 0.1631, 0.833, 0.6124], ["Ga", 0.0013, 0.9973, 0.6142], ["Ga", 0.1656, 0.3307, 0.615], ["Ga", 0.3303, 0.6701, 0.6118], ["Ga", 0.3336, 0.1707, 0.6137], ["Ga", 0.4944, 0.5008, 0.6169], ["Ga", 0.6609, 0.8356, 0.6151], ["Ga", 0.4967, 0.0029, 0.6126], ["Ga", 0.6689, 0.333, 0.6129], ["Ga", 0.8321, 0.6678, 0.6133], ["Ga", 0.8287, 0.1638, 0.6117], ["N", 0.1637, 0.6666, 0.5979], ["N", 0.3302, 0.0018, 0.5997], ["N", 0.1645, 0.1661, 0.5993], ["N", 0.3293, 0.5001, 0.6002], ["N", 0.4975, 0.8355, 0.5988], ["N", 0.5042, 0.3397, 0.6004], ["N", 0.6626, 0.6685, 0.6019], ["N", 0.8322, 0.9969, 0.6001], ["N", 0.6655, 0.1674, 0.598], ["N", 0.8336, 0.5017, 0.5985], ["N", 0.9966, 0.8306, 0.5984], ["N", 0.998, 0.3333, 0.6007], ["Ga", 0.1664, 0.6669, 0.5559], ["Ga", 0.333, 0.0006, 0.5568], ["Ga", 0.1662, 0.1664, 0.557], ["Ga", 0.333, 0.4995, 0.5573], ["Ga", 0.5003, 0.8338, 0.5565], ["Ga", 0.5008, 0.3349, 0.5574], ["Ga", 0.6655, 0.6667, 0.5579], ["Ga", 0.8333, 0.9986, 0.5571], ["Ga", 0.6665, 0.1671, 0.556], ["Ga", 0.8332, 0.5003, 0.5563], ["Ga", 0.9994, 0.8329, 0.5564], ["Ga", 0.0004, 0.3333, 0.557], ["N", 0.0, 0.5, 0.5427], ["N", 0.1667, 0.8333, 0.5427], ["N", 0.0, 0.0, 0.5427], ["N", 0.1667, 0.3333, 0.5427], ["N", 0.3333, 0.6667, 0.5427], ["N", 0.3333, 0.1667, 0.5427], ["N", 0.5, 0.5, 0.5427], ["N", 0.6667, 0.8333, 0.5427], ["N", 0.5, 0.0, 0.5427], ["N", 0.6667, 0.3333, 0.5427], ["N", 0.8333, 0.6667, 0.5427], ["N", 0.8333, 0.1667, 0.5427], ["Ga", 0.0, 0.5, 0.4999], ["Ga", 0.1667, 0.8333, 0.4999], ["Ga", 0.0, 0.0, 0.4999], ["Ga", 0.1667, 0.3333, 0.4999], ["Ga", 0.3333, 0.6667, 0.4999], ["Ga", 0.3333, 0.1667, 0.4999], ["Ga", 0.5, 0.5, 0.4999], ["Ga", 0.6667, 0.8333, 0.4999], ["Ga", 0.5, 0.0, 0.4999], ["Ga", 0.6667, 0.3333, 0.4999], ["Ga", 0.8333, 0.6667, 0.4999], ["Ga", 0.8333, 0.1667, 0.4999], ["N", 0.1667, 0.6667, 0.4859], ["N", 0.3333, 1.0, 0.4859], ["N", 0.1667, 0.1667, 0.4859], ["N", 0.3333, 0.5, 0.4859], ["N", 0.5, 0.8333, 0.4859], ["N", 0.5, 0.3333, 0.4859], ["N", 0.6667, 0.6667, 0.4859], ["N", 0.8333, 1.0, 0.4859], ["N", 0.6667, 0.1667, 0.4859], ["N", 0.8333, 0.5, 0.4859], ["N", 0.0, 0.8333, 0.4859], ["N", 1.0, 0.3333, 0.4859], ["Ga", 0.1667, 0.6667, 0.4431], ["Ga", 0.3333, 1.0, 0.4431], ["Ga", 0.1667, 0.1667, 0.4431], ["Ga", 0.3333, 0.5, 0.4431], ["Ga", 0.5, 0.8333, 0.4431], ["Ga", 0.5, 0.3333, 0.4431], ["Ga", 0.6667, 0.6667, 0.4431], ["Ga", 0.8333, 1.0, 0.4431], ["Ga", 0.6667, 0.1667, 0.4431], ["Ga", 0.8333, 0.5, 0.4431], ["Ga", 0.0, 0.8333, 0.4431], ["Ga", 1.0, 0.3333, 0.4431], ["N", 0.0, 0.5, 0.4291], ["N", 0.1667, 0.8333, 0.4291], ["N", 0.0, 0.0, 0.4291], ["N", 0.1667, 0.3333, 0.4291], ["N", 0.3333, 0.6667, 0.4291], ["N", 0.3333, 0.1667, 0.4291], ["N", 0.5, 0.5, 0.4291], ["N", 0.6667, 0.8333, 0.4291], ["N", 0.5, 0.0, 0.4291], ["N", 0.6667, 0.3333, 0.4291], ["N", 0.8333, 0.6667, 0.4291], ["N", 0.8333, 0.1667, 0.4291], ["Ga", 0.0, 0.5, 0.3863], ["Ga", 0.1667, 0.8333, 0.3863], ["Ga", 0.0, 0.0, 0.3863], ["Ga", 0.1667, 0.3333, 0.3863], ["Ga", 0.3333, 0.6667, 0.3863], ["Ga", 0.3333, 0.1667, 0.3863], ["Ga", 0.5, 0.5, 0.3863], ["Ga", 0.6667, 0.8333, 0.3863], ["Ga", 0.5, 0.0, 0.3863], ["Ga", 0.6667, 0.3333, 0.3863], ["Ga", 0.8333, 0.6667, 0.3863], ["Ga", 0.8333, 0.1667, 0.3863], ["N", 0.1667, 0.6667, 0.3723], ["N", 0.3333, 1.0, 0.3723], ["N", 0.1667, 0.1667, 0.3723], ["N", 0.3333, 0.5, 0.3723], ["N", 0.5, 0.8333, 0.3723], ["N", 0.5, 0.3333, 0.3723], ["N", 0.6667, 0.6667, 0.3723], ["N", 0.8333, 1.0, 0.3723], ["N", 0.6667, 0.1667, 0.3723], ["N", 0.8333, 0.5, 0.3723], ["N", 0.0, 0.8333, 0.3723], ["N", 1.0, 0.3333, 0.3723], ["H", 0.3333, 1.0, 0.35], ["H", 0.1667, 0.1667, 0.35], ["H", 0.3333, 0.5, 0.35], ["H", 0.5, 0.8333, 0.35], ["H", 0.6667, 0.6667, 0.35], ["H", 0.6667, 0.1667, 0.35], ["H", 0.8333, 0.5, 0.35], ["H", 0.0, 0.8333, 0.35], ["H", 1.0, 0.3333, 0.35], ["Ga", 0.0109, 0.5012, 0.9983], ["Ga", 0.1697, 0.8329, 0.0019], ["Ga", 0.0039, 0.0012, 0.0036], ["Ga", 0.1685, 0.3301, 0.003], ["Ga", 0.3394, 0.6653, 0.9991], ["Ga", 0.335, 0.1653, 0.0004], ["Ga", 0.5078, 0.5018, 0.9996], ["Ga", 0.6716, 0.8309, 0.001], ["Ga", 0.4988, 0.9995, 0.9996], ["Ga", 0.6684, 0.331, 0.9982], ["Ga", 0.8384, 0.664, 0.0007], ["Ga", 0.8323, 0.1636, 0.0022], ["N", 0.1739, 0.6673, 0.0143], ["N", 0.3346, 0.0002, 0.0149], ["N", 0.1712, 0.1655, 0.0157], ["N", 0.3394, 0.4986, 0.0143], ["N", 0.5051, 0.8342, 0.0128], ["N", 0.5028, 0.3325, 0.0135], ["N", 0.6721, 0.6665, 0.0145], ["N", 0.8341, 0.9983, 0.0156], ["N", 0.6664, 0.1653, 0.014], ["N", 0.8386, 0.4956, 0.0127], ["N", 0.0018, 0.8325, 0.0148], ["N", 0.9994, 0.3315, 0.0142], ["Ga", 0.1676, 0.6663, 0.0567], ["Ga", 0.3337, 0.0004, 0.0571], ["Ga", 0.168, 0.1667, 0.0578], ["Ga", 0.335, 0.5005, 0.0568], ["Ga", 0.5004, 0.8336, 0.0562], ["Ga", 0.5006, 0.3333, 0.0563], ["Ga", 0.6672, 0.6664, 0.057], ["Ga", 0.8329, 0.9997, 0.0577], ["Ga", 0.666, 0.1668, 0.0566], ["Ga", 0.834, 0.4985, 0.056], ["Ga", 0.0001, 0.8328, 0.0574], ["Ga", 0.9995, 0.3337, 0.057], ["N", 0.0, 0.5, 0.0708], ["N", 0.1667, 0.8333, 0.0708], ["N", 0.0, 0.0, 0.0708], ["N", 0.1667, 0.3333, 0.0708], ["N", 0.3333, 0.6667, 0.0708], ["N", 0.3333, 0.1667, 0.0708], ["N", 0.5, 0.5, 0.0708], ["N", 0.6667, 0.8333, 0.0708], ["N", 0.5, 0.0, 0.0708], ["N", 0.6667, 0.3333, 0.0708], ["N", 0.8333, 0.6667, 0.0708], ["N", 0.8333, 0.1667, 0.0708], ["Ga", 0.0, 0.5, 0.1136], ["Ga", 0.1667, 0.8333, 0.1136], ["Ga", 0.0, 0.0, 0.1136], ["Ga", 0.1667, 0.3333, 0.1136], ["Ga", 0.3333, 0.6667, 0.1136], ["Ga", 0.3333, 0.1667, 0.1136], ["Ga", 0.5, 0.5, 0.1136], ["Ga", 0.6667, 0.8333, 0.1136], ["Ga", 0.5, 0.0, 0.1136], ["Ga", 0.6667, 0.3333, 0.1136], ["Ga", 0.8333, 0.6667, 0.1136], ["Ga", 0.8333, 0.1667, 0.1136], ["N", 0.1667, 0.6667, 0.1276], ["N", 0.3333, 1.0, 0.1276], ["N", 0.1667, 0.1667, 0.1276], ["N", 0.3333, 0.5, 0.1276], ["N", 0.5, 0.8333, 0.1276], ["N", 0.5, 0.3333, 0.1276], ["N", 0.6667, 0.6667, 0.1276], ["N", 0.8333, 1.0, 0.1276], ["N", 0.6667, 0.1667, 0.1276], ["N", 0.8333, 0.5, 0.1276], ["N", 0.0, 0.8333, 0.1276], ["N", 1.0, 0.3333, 0.1276], ["Ga", 0.1667, 0.6667, 0.1704], ["Ga", 0.3333, 1.0, 0.1704], ["Ga", 0.1667, 0.1667, 0.1704], ["Ga", 0.3333, 0.5, 0.1704], ["Ga", 0.5, 0.8333, 0.1704], ["Ga", 0.5, 0.3333, 0.1704], ["Ga", 0.6667, 0.6667, 0.1704], ["Ga", 0.8333, 1.0, 0.1704], ["Ga", 0.6667, 0.1667, 0.1704], ["Ga", 0.8333, 0.5, 0.1704], ["Ga", 0.0, 0.8333, 0.1704], ["Ga", 1.0, 0.3333, 0.1704], ["N", 0.0, 0.5, 0.1844], ["N", 0.1667, 0.8333, 0.1844], ["N", 0.0, 0.0, 0.1844], ["N", 0.1667, 0.3333, 0.1844], ["N", 0.3333, 0.6667, 0.1844], ["N", 0.3333, 0.1667, 0.1844], ["N", 0.5, 0.5, 0.1844], ["N", 0.6667, 0.8333, 0.1844], ["N", 0.5, 0.0, 0.1844], ["N", 0.6667, 0.3333, 0.1844], ["N", 0.8333, 0.6667, 0.1844], ["N", 0.8333, 0.1667, 0.1844], ["Ga", 0.0, 0.5, 0.2271], ["Ga", 0.1667, 0.8333, 0.2271], ["Ga", 0.0, 0.0, 0.2271], ["Ga", 0.1667, 0.3333, 0.2271], ["Ga", 0.3333, 0.6667, 0.2271], ["Ga", 0.3333, 0.1667, 0.2271], ["Ga", 0.5, 0.5, 0.2271], ["Ga", 0.6667, 0.8333, 0.2271], ["Ga", 0.5, 0.0, 0.2271], ["Ga", 0.6667, 0.3333, 0.2271], ["Ga", 0.8333, 0.6667, 0.2271], ["Ga", 0.8333, 0.1667, 0.2271], ["N", 0.1667, 0.6667, 0.2411], ["N", 0.3333, 1.0, 0.2411], ["N", 0.1667, 0.1667, 0.2411], ["N", 0.3333, 0.5, 0.2411], ["N", 0.5, 0.8333, 0.2411], ["N", 0.5, 0.3333, 0.2411], ["N", 0.6667, 0.6667, 0.2411], ["N", 0.8333, 1.0, 0.2411], ["N", 0.6667, 0.1667, 0.2411], ["N", 0.8333, 0.5, 0.2411], ["N", 0.0, 0.8333, 0.2411], ["N", 1.0, 0.3333, 0.2411], ["H", 0.3333, 1.0, 0.2634], ["H", 0.1667, 0.1667, 0.2634], ["H", 0.3333, 0.5, 0.2634], ["H", 0.5, 0.8333, 0.2634], ["H", 0.6667, 0.6667, 0.2634], ["H", 0.6667, 0.1667, 0.2634], ["H", 0.8333, 0.5, 0.2634], ["H", 0.0, 0.8333, 0.2634], ["H", 1.0, 0.3333, 0.2634], ["O", 0.3581, 0.6404, 0.9601], ["O", 0.4105, 0.0376, 0.7768], ["Zr", 0.7224, 0.6733, 0.9298], ["Si", 0.8404, 0.5026, 0.6653], ["O", 0.0051, 0.533, 0.6563], ["O", 0.7035, 0.2679, 0.7475], ["Zr", 0.0369, 0.0866, 0.7894], ["O", 0.1375, 0.7435, 0.7], ["Zr", 0.068, 0.8928, 0.8766], ["Zr", 0.0718, 0.8963, 0.6858], ["Si", 0.5876, 0.8562, 0.8892], ["O", 0.8906, 0.3133, 0.7081], ["Zr", 0.9293, 0.7298, 0.7575], ["O", 0.531, 0.0352, 0.6518], ["O", 0.6238, 0.4945, 0.9054], ["O", 0.4739, 0.0085, 0.96], ["O", 0.7939, 0.2151, 0.8976], ["O", 0.9115, 0.7775, 0.8487], ["O", 0.3205, 0.1628, 0.9592], ["O", 0.486, 0.1607, 0.9134], ["O", 0.8916, 0.023, 0.9165], ["Zr", 0.3095, 0.9849, 0.9334], ["O", 0.1503, 0.2748, 0.8083], ["O", 0.1742, 0.0225, 0.7938], ["Si", 0.1675, 0.6724, 0.6707], ["Si", 0.812, 0.7993, 0.8243], ["Zr", 0.9596, 0.4112, 0.8878], ["O", 0.182, 0.812, 0.9042], ["O", 0.4275, 0.5049, 0.7103], ["O", 0.4576, 0.0839, 0.7228], ["O", 0.9874, 0.5711, 0.7459], ["O", 0.1528, 0.804, 0.652], ["O", 0.0636, 0.2944, 0.9085], ["Zr", 0.4966, 0.9475, 0.7471], ["Zr", 0.1338, 0.1798, 0.9293], ["Zr", 0.7903, 0.9144, 0.7279], ["O", 0.731, 0.3496, 0.6517], ["O", 0.2076, 0.5726, 0.6945], ["O", 0.1643, 0.5628, 0.9006], ["Zr", 0.6516, 0.5607, 0.7102], ["O", 0.6962, 0.4821, 0.8432], ["Si", 0.6503, 0.0096, 0.6657], ["O", 0.7076, 0.9589, 0.8666], ["O", 0.7948, 0.1129, 0.9615], ["O", 0.0507, 0.0616, 0.8689], ["O", 0.4311, 0.7913, 0.8765], ["O", 0.6579, 0.0449, 0.7002], ["O", 0.3498, 0.2065, 0.6522], ["Zr", 0.6499, 0.1439, 0.9301], ["O", 0.8187, 0.702, 0.7982], ["O", 0.8085, 0.13, 0.6525], ["O", 0.3852, 0.4317, 0.857], ["Zr", 0.2032, 0.3964, 0.8405], ["O", 0.9202, 0.0505, 0.7005], ["O", 0.4634, 0.5107, 0.6567], ["O", 0.2403, 0.5876, 0.8347], ["O", 0.1506, 0.3103, 0.6549], ["O", 0.323, 0.7787, 0.7706], ["Zr", 0.0159, 0.6676, 0.9333], ["O", 0.8606, 0.6632, 0.9607], ["Zr", 0.2335, 0.7109, 0.865], ["O", 0.0653, 0.5306, 0.9589], ["O", 0.7254, 0.8397, 0.9598], ["O", 0.229, 0.2316, 0.7568], ["O", 0.0008, 0.5697, 0.8581], ["Zr", 0.6526, 0.2464, 0.7068], ["Zr", 0.2348, 0.876, 0.7969], ["O", 0.8777, 0.4143, 0.7976], ["O", 0.6221, 0.854, 0.6555], ["O", 0.211, 0.8665, 0.8454], ["O", 0.3257, 0.3637, 0.9229], ["Zr", 0.8987, 0.1072, 0.8746], ["Zr", 0.9075, 0.3668, 0.7568], ["O", 0.0141, 0.9642, 0.6525], ["O", 0.9164, 0.7644, 0.9092], ["O", 0.1584, 0.2998, 0.7096], ["O", 0.6408, 0.7441, 0.7059], ["Zr", 0.198, 0.6593, 0.7356], ["O", 0.1602, 0.4625, 0.7521], ["O", 0.149, 0.3196, 0.9635], ["O", 0.0441, 0.7097, 0.7954], ["O", 0.8825, 0.9663, 0.8182], ["O", 0.6452, 0.3031, 0.9581], ["O", 0.9854, 0.2117, 0.7586], ["O", 0.6547, 0.7203, 0.8372], ["O", 0.184, 0.0421, 0.912], ["Zr", 0.2916, 0.0821, 0.7459], ["O", 0.5204, 0.3378, 0.704], ["O", 0.8274, 0.6336, 0.6533], ["O", 0.1588, 0.8721, 0.7492], ["O", 0.9924, 0.0361, 0.964], ["O", 0.9251, 0.9213, 0.7597], ["Si", 0.8398, 0.9997, 0.9496], ["O", 0.6728, 0.9534, 0.7558], ["Zr", 0.9809, 0.2342, 0.6839], ["Zr", 0.2212, 0.4892, 0.9364], ["Zr", 0.5863, 0.5523, 0.8624], ["O", 0.7225, 0.5872, 0.7486], ["O", 0.9947, 0.298, 0.8541], ["Zr", 0.4935, 0.3394, 0.9336], ["O", 0.7897, 0.4827, 0.6988], ["O", 0.5973, 0.9497, 0.9176], ["O", 0.8817, 0.4907, 0.9152], ["O", 0.1664, 0.839, 0.9616], ["O", 0.2148, 0.0792, 0.7046], ["O", 0.5642, 0.5165, 0.9602], ["O", 0.3102, 0.6935, 0.6516], ["Si", 0.1462, 0.3104, 0.7447], ["Zr", 0.4367, 0.6612, 0.687], ["O", 0.6182, 0.7283, 0.899], ["Zr", 0.8827, 0.5632, 0.8225], ["Zr", 0.3343, 0.3136, 0.6836], ["O", 0.9038, 0.7852, 0.7127], ["O", 0.4112, 0.7852, 0.7179]]}, "structure_after_r2scan": {"lattice_angstrom": [[9.567, 5.524, 0.0], [-9.567, 5.524, 0.0], [0.0, 0.0, 45.736]], "sites_fractional": [["Ga", 0.999, 0.5043, 0.6116], ["Ga", 0.1629, 0.8343, 0.6123], ["Ga", 0.0017, 0.9987, 0.6147], ["Ga", 0.1646, 0.3315, 0.6153], ["Ga", 0.3295, 0.6707, 0.612], ["Ga", 0.3333, 0.1726, 0.6138], ["Ga", 0.4939, 0.5026, 0.6174], ["Ga", 0.6604, 0.8379, 0.6154], ["Ga", 0.496, 0.0038, 0.612], ["Ga", 0.6684, 0.3339, 0.6132], ["Ga", 0.8312, 0.6693, 0.6131], ["Ga", 0.8287, 0.1654, 0.6118], ["N", 0.1631, 0.6675, 0.5981], ["N", 0.3295, 0.0034, 0.5996], ["N", 0.164, 0.1676, 0.5994], ["N", 0.3287, 0.5009, 0.6004], ["N", 0.4967, 0.8359, 0.5988], ["N", 0.5041, 0.3414, 0.6006], ["N", 0.6619, 0.6704, 0.602], ["N", 0.8323, 0.9985, 0.6004], ["N", 0.6658, 0.1691, 0.598], ["N", 0.8331, 0.5028, 0.5986], ["N", 0.9965, 0.8322, 0.5986], ["N", 0.9977, 0.335, 0.6008], ["Ga", 0.1664, 0.667, 0.556], ["Ga", 0.3328, 0.0009, 0.5568], ["Ga", 0.1661, 0.1666, 0.5571], ["Ga", 0.3329, 0.4995, 0.5575], ["Ga", 0.5001, 0.8338, 0.5565], ["Ga", 0.5009, 0.3352, 0.5576], ["Ga", 0.6652, 0.6669, 0.558], ["Ga", 0.8334, 0.9987, 0.5573], ["Ga", 0.6666, 0.1674, 0.5561], ["Ga", 0.8331, 0.5004, 0.5564], ["Ga", 0.9994, 0.8333, 0.5566], ["Ga", 0.0005, 0.3336, 0.5571], ["N", 0.0, 0.5, 0.5427], ["N", 0.1667, 0.8333, 0.5427], ["N", 0.0, 0.0, 0.5427], ["N", 0.1667, 0.3333, 0.5427], ["N", 0.3333, 0.6667, 0.5427], ["N", 0.3333, 0.1667, 0.5427], ["N", 0.5, 0.5, 0.5427], ["N", 0.6667, 0.8333, 0.5427], ["N", 0.5, 0.0, 0.5427], ["N", 0.6667, 0.3333, 0.5427], ["N", 0.8333, 0.6667, 0.5427], ["N", 0.8333, 0.1667, 0.5427], ["Ga", 0.0, 0.5, 0.4999], ["Ga", 0.1667, 0.8333, 0.4999], ["Ga", 0.0, 0.0, 0.4999], ["Ga", 0.1667, 0.3333, 0.4999], ["Ga", 0.3333, 0.6667, 0.4999], ["Ga", 0.3333, 0.1667, 0.4999], ["Ga", 0.5, 0.5, 0.4999], ["Ga", 0.6667, 0.8333, 0.4999], ["Ga", 0.5, 0.0, 0.4999], ["Ga", 0.6667, 0.3333, 0.4999], ["Ga", 0.8333, 0.6667, 0.4999], ["Ga", 0.8333, 0.1667, 0.4999], ["N", 0.1667, 0.6667, 0.4859], ["N", 0.3333, 1.0, 0.4859], ["N", 0.1667, 0.1667, 0.4859], ["N", 0.3333, 0.5, 0.4859], ["N", 0.5, 0.8333, 0.4859], ["N", 0.5, 0.3333, 0.4859], ["N", 0.6667, 0.6667, 0.4859], ["N", 0.8333, 1.0, 0.4859], ["N", 0.6667, 0.1667, 0.4859], ["N", 0.8333, 0.5, 0.4859], ["N", 0.0, 0.8333, 0.4859], ["N", 1.0, 0.3333, 0.4859], ["Ga", 0.1667, 0.6667, 0.4431], ["Ga", 0.3333, 1.0, 0.4431], ["Ga", 0.1667, 0.1667, 0.4431], ["Ga", 0.3333, 0.5, 0.4431], ["Ga", 0.5, 0.8333, 0.4431], ["Ga", 0.5, 0.3333, 0.4431], ["Ga", 0.6667, 0.6667, 0.4431], ["Ga", 0.8333, 1.0, 0.4431], ["Ga", 0.6667, 0.1667, 0.4431], ["Ga", 0.8333, 0.5, 0.4431], ["Ga", 0.0, 0.8333, 0.4431], ["Ga", 1.0, 0.3333, 0.4431], ["N", 0.0, 0.5, 0.4291], ["N", 0.1667, 0.8333, 0.4291], ["N", 0.0, 0.0, 0.4291], ["N", 0.1667, 0.3333, 0.4291], ["N", 0.3333, 0.6667, 0.4291], ["N", 0.3333, 0.1667, 0.4291], ["N", 0.5, 0.5, 0.4291], ["N", 0.6667, 0.8333, 0.4291], ["N", 0.5, 0.0, 0.4291], ["N", 0.6667, 0.3333, 0.4291], ["N", 0.8333, 0.6667, 0.4291], ["N", 0.8333, 0.1667, 0.4291], ["Ga", 0.0, 0.5, 0.3863], ["Ga", 0.1667, 0.8333, 0.3863], ["Ga", 0.0, 0.0, 0.3863], ["Ga", 0.1667, 0.3333, 0.3863], ["Ga", 0.3333, 0.6667, 0.3863], ["Ga", 0.3333, 0.1667, 0.3863], ["Ga", 0.5, 0.5, 0.3863], ["Ga", 0.6667, 0.8333, 0.3863], ["Ga", 0.5, 0.0, 0.3863], ["Ga", 0.6667, 0.3333, 0.3863], ["Ga", 0.8333, 0.6667, 0.3863], ["Ga", 0.8333, 0.1667, 0.3863], ["N", 0.1667, 0.6667, 0.3723], ["N", 0.3333, 1.0, 0.3723], ["N", 0.1667, 0.1667, 0.3723], ["N", 0.3333, 0.5, 0.3723], ["N", 0.5, 0.8333, 0.3723], ["N", 0.5, 0.3333, 0.3723], ["N", 0.6667, 0.6667, 0.3723], ["N", 0.8333, 1.0, 0.3723], ["N", 0.6667, 0.1667, 0.3723], ["N", 0.8333, 0.5, 0.3723], ["N", 0.0, 0.8333, 0.3723], ["N", 1.0, 0.3333, 0.3723], ["H", 0.3333, 1.0, 0.35], ["H", 0.1667, 0.1667, 0.35], ["H", 0.3333, 0.5, 0.35], ["H", 0.5, 0.8333, 0.35], ["H", 0.6667, 0.6667, 0.35], ["H", 0.6667, 0.1667, 0.35], ["H", 0.8333, 0.5, 0.35], ["H", 0.0, 0.8333, 0.35], ["H", 1.0, 0.3333, 0.35], ["Ga", 0.0082, 0.5001, 0.9992], ["Ga", 0.1683, 0.8315, 0.0012], ["Ga", 0.999, 0.0015, 0.9998], ["Ga", 0.1657, 0.3288, 0.0018], ["Ga", 0.3387, 0.6649, 0.9991], ["Ga", 0.3342, 0.1646, 0.0007], ["Ga", 0.5073, 0.5009, 0.9997], ["Ga", 0.6729, 0.8304, 0.0001], ["Ga", 0.4998, 0.9988, 0.9987], ["Ga", 0.6684, 0.3312, 0.9986], ["Ga", 0.8391, 0.6635, 0.0005], ["Ga", 0.8324, 0.163, 0.0015], ["N", 0.1732, 0.6671, 0.0143], ["N", 0.3351, 0.9988, 0.0143], ["N", 0.1674, 0.1634, 0.0144], ["N", 0.3372, 0.4964, 0.0137], ["N", 0.5057, 0.8336, 0.0123], ["N", 0.5026, 0.332, 0.0136], ["N", 0.6724, 0.6659, 0.0142], ["N", 0.8331, 0.9979, 0.0151], ["N", 0.6659, 0.1645, 0.0137], ["N", 0.8376, 0.4955, 0.0133], ["N", 0.0017, 0.8352, 0.0137], ["N", 0.9988, 0.3304, 0.0143], ["Ga", 0.1677, 0.6666, 0.0567], ["Ga", 0.3339, 1.0, 0.0568], ["Ga", 0.1667, 0.1659, 0.057], ["Ga", 0.3343, 0.4998, 0.0565], ["Ga", 0.5008, 0.8338, 0.056], ["Ga", 0.5006, 0.3333, 0.0564], ["Ga", 0.6674, 0.6666, 0.0568], ["Ga", 0.8333, 0.9996, 0.0572], ["Ga", 0.666, 0.1665, 0.0564], ["Ga", 0.8338, 0.4987, 0.0562], ["Ga", 0.0002, 0.834, 0.0566], ["Ga", 0.9994, 0.3333, 0.0569], ["N", 0.0, 0.5, 0.0708], ["N", 0.1667, 0.8333, 0.0708], ["N", 0.0, 0.0, 0.0708], ["N", 0.1667, 0.3333, 0.0708], ["N", 0.3333, 0.6667, 0.0708], ["N", 0.3333, 0.1667, 0.0708], ["N", 0.5, 0.5, 0.0708], ["N", 0.6667, 0.8333, 0.0708], ["N", 0.5, 0.0, 0.0708], ["N", 0.6667, 0.3333, 0.0708], ["N", 0.8333, 0.6667, 0.0708], ["N", 0.8333, 0.1667, 0.0708], ["Ga", 0.0, 0.5, 0.1136], ["Ga", 0.1667, 0.8333, 0.1136], ["Ga", 0.0, 0.0, 0.1136], ["Ga", 0.1667, 0.3333, 0.1136], ["Ga", 0.3333, 0.6667, 0.1136], ["Ga", 0.3333, 0.1667, 0.1136], ["Ga", 0.5, 0.5, 0.1136], ["Ga", 0.6667, 0.8333, 0.1136], ["Ga", 0.5, 0.0, 0.1136], ["Ga", 0.6667, 0.3333, 0.1136], ["Ga", 0.8333, 0.6667, 0.1136], ["Ga", 0.8333, 0.1667, 0.1136], ["N", 0.1667, 0.6667, 0.1276], ["N", 0.3333, 1.0, 0.1276], ["N", 0.1667, 0.1667, 0.1276], ["N", 0.3333, 0.5, 0.1276], ["N", 0.5, 0.8333, 0.1276], ["N", 0.5, 0.3333, 0.1276], ["N", 0.6667, 0.6667, 0.1276], ["N", 0.8333, 1.0, 0.1276], ["N", 0.6667, 0.1667, 0.1276], ["N", 0.8333, 0.5, 0.1276], ["N", 0.0, 0.8333, 0.1276], ["N", 1.0, 0.3333, 0.1276], ["Ga", 0.1667, 0.6667, 0.1704], ["Ga", 0.3333, 1.0, 0.1704], ["Ga", 0.1667, 0.1667, 0.1704], ["Ga", 0.3333, 0.5, 0.1704], ["Ga", 0.5, 0.8333, 0.1704], ["Ga", 0.5, 0.3333, 0.1704], ["Ga", 0.6667, 0.6667, 0.1704], ["Ga", 0.8333, 1.0, 0.1704], ["Ga", 0.6667, 0.1667, 0.1704], ["Ga", 0.8333, 0.5, 0.1704], ["Ga", 0.0, 0.8333, 0.1704], ["Ga", 1.0, 0.3333, 0.1704], ["N", 0.0, 0.5, 0.1844], ["N", 0.1667, 0.8333, 0.1844], ["N", 0.0, 0.0, 0.1844], ["N", 0.1667, 0.3333, 0.1844], ["N", 0.3333, 0.6667, 0.1844], ["N", 0.3333, 0.1667, 0.1844], ["N", 0.5, 0.5, 0.1844], ["N", 0.6667, 0.8333, 0.1844], ["N", 0.5, 0.0, 0.1844], ["N", 0.6667, 0.3333, 0.1844], ["N", 0.8333, 0.6667, 0.1844], ["N", 0.8333, 0.1667, 0.1844], ["Ga", 0.0, 0.5, 0.2271], ["Ga", 0.1667, 0.8333, 0.2271], ["Ga", 0.0, 0.0, 0.2271], ["Ga", 0.1667, 0.3333, 0.2271], ["Ga", 0.3333, 0.6667, 0.2271], ["Ga", 0.3333, 0.1667, 0.2271], ["Ga", 0.5, 0.5, 0.2271], ["Ga", 0.6667, 0.8333, 0.2271], ["Ga", 0.5, 0.0, 0.2271], ["Ga", 0.6667, 0.3333, 0.2271], ["Ga", 0.8333, 0.6667, 0.2271], ["Ga", 0.8333, 0.1667, 0.2271], ["N", 0.1667, 0.6667, 0.2411], ["N", 0.3333, 1.0, 0.2411], ["N", 0.1667, 0.1667, 0.2411], ["N", 0.3333, 0.5, 0.2411], ["N", 0.5, 0.8333, 0.2411], ["N", 0.5, 0.3333, 0.2411], ["N", 0.6667, 0.6667, 0.2411], ["N", 0.8333, 1.0, 0.2411], ["N", 0.6667, 0.1667, 0.2411], ["N", 0.8333, 0.5, 0.2411], ["N", 0.0, 0.8333, 0.2411], ["N", 1.0, 0.3333, 0.2411], ["H", 0.3333, 1.0, 0.2634], ["H", 0.1667, 0.1667, 0.2634], ["H", 0.3333, 0.5, 0.2634], ["H", 0.5, 0.8333, 0.2634], ["H", 0.6667, 0.6667, 0.2634], ["H", 0.6667, 0.1667, 0.2634], ["H", 0.8333, 0.5, 0.2634], ["H", 0.0, 0.8333, 0.2634], ["H", 1.0, 0.3333, 0.2634], ["O", 0.3567, 0.6415, 0.96], ["O", 0.4114, 0.047, 0.7775], ["Zr", 0.7269, 0.6683, 0.9312], ["Si", 0.838, 0.5076, 0.6658], ["O", 0.0025, 0.5368, 0.6567], ["O", 0.7025, 0.2768, 0.7482], ["Zr", 0.0407, 0.1019, 0.7916], ["O", 0.1361, 0.7491, 0.7001], ["Zr", 0.076, 0.9066, 0.8781], ["Zr", 0.0792, 0.9055, 0.6864], ["Si", 0.5895, 0.8532, 0.8945], ["O", 0.8888, 0.3219, 0.7087], ["Zr", 0.934, 0.7438, 0.7584], ["O", 0.5275, 0.0383, 0.6509], ["O", 0.6229, 0.4924, 0.9061], ["O", 0.4797, 0.0076, 0.9585], ["O", 0.7937, 0.2128, 0.8977], ["O", 0.9197, 0.8002, 0.8503], ["O", 0.3254, 0.1622, 0.9599], ["O", 0.4864, 0.1611, 0.9135], ["O", 0.8995, 0.0387, 0.913], ["Zr", 0.3096, 0.988, 0.9345], ["O", 0.15, 0.2705, 0.816], ["O", 0.1715, 0.0282, 0.795], ["Si", 0.166, 0.6758, 0.671], ["Si", 0.8125, 0.8094, 0.8261], ["Zr", 0.9597, 0.4093, 0.8859], ["O", 0.1829, 0.8249, 0.9033], ["O", 0.4223, 0.5085, 0.7108], ["O", 0.4555, 0.0901, 0.7236], ["O", 0.9871, 0.5813, 0.746], ["O", 0.1541, 0.8082, 0.652], ["O", 0.0868, 0.323, 0.9027], ["Zr", 0.4957, 0.9532, 0.7477], ["Zr", 0.1144, 0.1746, 0.9274], ["Zr", 0.7918, 0.9148, 0.7286], ["O", 0.728, 0.3542, 0.6523], ["O", 0.2051, 0.5779, 0.6951], ["O", 0.141, 0.582, 0.9075], ["Zr", 0.6435, 0.5624, 0.7112], ["O", 0.7112, 0.4939, 0.8445], ["Si", 0.6483, 0.0172, 0.6656], ["O", 0.6787, 0.9493, 0.8674], ["O", 0.7944, 0.1215, 0.961], ["O", 0.072, 0.0991, 0.8698], ["O", 0.4259, 0.8004, 0.8897], ["O", 0.6523, 0.0563, 0.6996], ["O", 0.3454, 0.2114, 0.6522], ["Zr", 0.6568, 0.1613, 0.9312], ["O", 0.8292, 0.7197, 0.7998], ["O", 0.8075, 0.137, 0.6526], ["O", 0.3993, 0.4034, 0.8579], ["Zr", 0.1972, 0.3424, 0.8548], ["O", 0.9109, 0.0579, 0.7014], ["O", 0.463, 0.5162, 0.6571], ["O", 0.2342, 0.54, 0.8559], ["O", 0.1467, 0.3125, 0.6554], ["O", 0.323, 0.7877, 0.7714], ["Zr", 0.017, 0.6584, 0.9315], ["O", 0.8605, 0.6531, 0.9607], ["Zr", 0.2358, 0.7103, 0.8701], ["O", 0.0562, 0.5226, 0.96], ["O", 0.7262, 0.8332, 0.9592], ["O", 0.225, 0.2405, 0.7593], ["O", 0.011, 0.5796, 0.8578], ["Zr", 0.6494, 0.2519, 0.7075], ["Zr", 0.2396, 0.8881, 0.7988], ["O", 0.8773, 0.4258, 0.7977], ["O", 0.6217, 0.8615, 0.6556], ["O", 0.2194, 0.8649, 0.846], ["O", 0.319, 0.361, 0.9224], ["Zr", 0.8776, 0.0943, 0.8688], ["Zr", 0.9064, 0.377, 0.7573], ["O", 0.0184, 0.9717, 0.6533], ["O", 0.9211, 0.7681, 0.9095], ["O", 0.1525, 0.3027, 0.711], ["O", 0.6405, 0.7466, 0.7052], ["Zr", 0.1975, 0.6689, 0.7362], ["O", 0.1636, 0.4751, 0.7523], ["O", 0.1381, 0.3163, 0.9619], ["O", 0.051, 0.7197, 0.7953], ["O", 0.8772, 0.9802, 0.8225], ["O", 0.6509, 0.3072, 0.9582], ["O", 0.9883, 0.2273, 0.7615], ["O", 0.6544, 0.7211, 0.838], ["O", 0.186, 0.0505, 0.9128], ["Zr", 0.2927, 0.0911, 0.7473], ["O", 0.5155, 0.3413, 0.7045], ["O", 0.8271, 0.6382, 0.653], ["O", 0.162, 0.8838, 0.7492], ["O", 0.9752, 0.0342, 0.9606], ["O", 0.9271, 0.9346, 0.7616], ["Si", 0.8078, 0.9938, 0.9438], ["O", 0.6707, 0.9549, 0.755], ["Zr", 0.9783, 0.242, 0.6845], ["Zr", 0.2149, 0.4921, 0.937], ["Zr", 0.5915, 0.551, 0.8632], ["O", 0.7263, 0.6074, 0.7488], ["O", 0.9605, 0.2813, 0.8519], ["Zr", 0.483, 0.3383, 0.933], ["O", 0.7852, 0.4897, 0.6992], ["O", 0.6492, 0.9549, 0.9241], ["O", 0.8724, 0.4849, 0.9132], ["O", 0.1679, 0.8341, 0.9609], ["O", 0.2176, 0.0919, 0.7055], ["O", 0.5589, 0.5112, 0.9603], ["O", 0.308, 0.6938, 0.6518], ["Si", 0.1461, 0.321, 0.746], ["Zr", 0.4349, 0.6659, 0.6873], ["O", 0.6218, 0.7245, 0.8997], ["Zr", 0.8937, 0.5761, 0.823], ["Zr", 0.3284, 0.3139, 0.6843], ["O", 0.9136, 0.8037, 0.7137], ["O", 0.4104, 0.7923, 0.7182]]}, "definitions": "The barrier for holes is the channel's valence edge less the insulator's, and that for electrons is the insulator's conduction edge less the channel's. By our own rule, the glass's valence edge passes over one filled level for every 20 anions, which in oxides usually puts it 0.2 to 0.7 eV under the highest, and with nitrogen can put it further. Its conduction edge passes over up to as many empty levels that are spread over fewer than ten atoms.", "run_times": ["r²SCAN and HSE06 on the channel's crystal (4 atoms): 11 s on 16 vCPUs (Intel Xeon).", "melt, quench and vibrations of the glass with PET-MAD, 6 runs (105 atoms): 1,976 to 2,163 s each on 4 vCPUs (AMD EPYC).", "r²SCAN relaxation of the glass in the DFT code, 6 runs (105 atoms): 172 to 545 s each on 16 vCPUs (AMD EPYC, Intel Xeon).", "levels of the glass in the DFT code, once with HSE06 and twice with dielectric-dependent PBE0, 6 runs (105 atoms): 219 to 463 s each on 16 vCPUs (AMD EPYC, Intel Xeon).", "melt and quench of the insulator on the channel with PET-MAD, 10 runs (282 atoms): 1,074 to 4,193 s each on 16 vCPUs (AMD EPYC, Intel Xeon).", "r²SCAN relaxation of the stack in the DFT code, 10 runs (372 atoms): 355 to 721 s each on 16 vCPUs (AMD EPYC, Intel Xeon)."]}